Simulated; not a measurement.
{"formula": "CaZn2GaGe", "space_group": "Imm2", "property": "plasma frequency and Fermi velocity", "method": {"name": "r²SCAN", "program": "The DFT code and BoltzTraP2 26.3.1", "known_error": "In our tests on 28 metals, its plasma frequencies missed the measured ones by 13% in the median and were mostly too high, most of all in the magnets Fe and FeSn, at 1.7 and 2.6 times the measured."}, "notes": ["BoltzTraP2 interpolated the bands from 331 irreducible k-points. The sums over the Fermi surface are at 300 K, without spin–orbit coupling. The plasma frequency is Drude's, unscreened. All electrons are taken to have one mean free path λ, which isn't calculated. Correlations that make electrons heavier are left out."], "values": {"plasma_frequency_eV": 4.82, "rms_fermi_velocity_1e5_m_per_s": 9.55, "resistivity_times_mean_free_path_1e-16_ohm_m2": 21.6, "lowest_plasma_frequency_eV": 2.91, "highest_plasma_frequency_eV": 5.71, "resistivity_times_mean_free_path_along_best_axis_1e-16_ohm_m2": 15.6, "resistivity_times_mean_free_path_along_worst_axis_1e-16_ohm_m2": 51.8}, "structure": {"cell": {"a": 4.1, "b": 4.186, "c": 10.942}, "sites": [["Ca", "2a", 0, 0, 0], ["Zn", "2a", 0, 0, 0.3839], ["Zn", "2b", 0, 0.5, 0.75], ["Ga", "2b", 0, 0.5, 0.2545], ["Ge", "2a", 0, 0, 0.6076]], "relaxed_in": "r²SCAN", "starting_structure": "a calculated one from the Alexandria database"}, "ground_state": {"method": "r²SCAN", "program": "dft", "energy_above_hull_meV_per_atom": 13, "magnetic_order": "none"}, "notes_on_the_results": {"notes": ["The plasma frequency is 5.71 eV along a, 5.36 along b and 2.91 along c, with a root mean square of 4.82. On their own k-mesh, these sums have 0.18 states per eV and atom at the Fermi level.", "The resistivity times λ is 15.6 × 10⁻¹⁶ Ω m² along a, 18.0 along b and 51.8 along c, with a harmonic mean of 21.6."]}, "run_times": {"this_property": ["r²SCAN single point with band energies, 3 runs (5 atoms, 480 k-points): from 17 s (bands at 152 k-points) to 29 s (bands at 331 k-points) on 4 vCPUs (AMD EPYC), summing to 74 s.", "BoltzTraP2, band interpolation and Boltzmann transport, 2 runs (5 atoms): 8 s (2 bands, 152 irreducible k-points) and 11 s (3 bands, 331 irreducible k-points) on 4 vCPUs (AMD EPYC).", "Together these used 6.2 vCPU-minutes."]}}